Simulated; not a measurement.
{"formula": "TiBe12", "space_group": "I4/mmm", "property": "the elastic constants, and the bulk, shear and Young's moduli", "method": {"name": "small strains, starting from the crystal as relaxed in revTPSS", "program": "VASP 6.6.1", "run_in": "revTPSS", "as_run": ["VASP strained the relaxed crystal, in revTPSS."], "in_general": "The cell is strained slightly along each independent direction, its atoms are relaxed, and the elastic constants are read from the stresses, in the ground state's own method and magnetic order. The moduli are Hill's means for a dense polycrystal at 0 K. They say how a perfect crystal gives at first, and nothing of when it yields or breaks. Our DFT code, VASP or ABINIT gives the forces and stresses, and our own scripts fit the constants to them. Outside our DFT code they also relax the atoms, and they correct VASP's stress for its cutoff."}, "notes": ["VASP strained the relaxed crystal, in revTPSS."], "values": {"bulk_modulus_in_GPa": 128, "shear_modulus_in_GPa": 140, "Young's_modulus_in_GPa": 309}, "structure": {"cell": {"a": 7.314, "c": 4.13}, "sites": [["Ti", "2a", 0, 0, 0], ["Be", "8f", 0.25, 0.25, 0.25], ["Be", "8i", 0.3512, 0, 0], ["Be", "8j", 0.2829, 0.5, 0]], "relaxed_in": "revTPSS", "starting_structure": "a calculated one from the Materials Project"}, "notes_on_the_results": {"notes": ["Elastic constants in GPa (atoms relaxed under strains of about 2%, x along a and y in the plane of a and b): C₁₁ = 364, C₁₂ = −2.9, C₁₃ = 30.7, C₃₃ = 309, C₄₄ = 132, C₆₆ = 119.", "A polycrystal, by Hill's mean: bulk modulus 128 GPa, shear modulus 140 GPa, Young's modulus 309 GPa, Poisson's ratio 0.10."]}, "run_times": {"this_calculation": ["The learned potential PET-OMat, finite-difference Hessian to precondition DFT's relaxation, 4 runs (13 atoms): 10 to 11 s each on 4 vCPUs (AMD EPYC), summing to 41 s.", "VASP, revTPSS relaxation in a fixed cell for the elastic constants, 4 runs (13 atoms, 14×14×14 k-mesh): from 5.3 min (2 steps) to 11 min (3 steps) on 32 vCPUs (AMD EPYC), summing to 33 min.", "Together these used 17 vCPU-hours."]}}